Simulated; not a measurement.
{"film": "amorphous InGaZnO₄ of low density (5.53 g/cm³)", "defect": "an oxygen vacancy", "method": "Plane-wave PAW DFT in VASP 6.6.1, with the potentials In_d, Ga_d_GW, Zn, O and H, at 450 eV, in a periodic amorphous cell of about 72 metal atoms, made self-consistent at the one k-point (¼, ¼, ¼). Each run begins with a rough one in PBEsol, which in a charged cell gives a BRMIX warning, as it starts from neutral atoms. Every run is a single point at a structure that r²SCAN relaxed in our DFT code, in a cell that a learned potential had quenched. A defect's structure is a minimum from a search about one site. It needn't be the lowest there, nor its charge the stable one. The cell has one defect for about 100 O, and a uniform background cancels any charge. Its O are matched to the perfect film's by the least movement, which also names any vacant site, and a distance from the defect is from the nearest of that site and its H. The O K edge is the absorption of X-rays by one O's 1s electron, in the dipole approximation, as the mean of three polarisations. The cell is made self-consistent, without spin, with a whole 1s electron or half of one taken from that O and from the cell, in the meta-GGA r²SCAN or LAK. With that density held, the empty levels are found at four special k-points. A line's energy is its level, plus the cost in total energy of the whole hole in the same functional, plus one constant for each method, which puts crystalline ZnO's highest peak at 537.6 eV, the median of seven published spectra, which span 1.1 eV. Lines are Gaussians, 1 eV wide at half height, and there are no vibrations or excitations of a second electron. Everything is for 528 to 548 eV. The edge is where the cross-section first reaches 0.25 Mb, the mean energy is weighted by it, and a peak is a maximum that stands out by 3% of the highest. An initial-state shift is the depth of r²SCAN's 1s level with no hole, less the mean in the perfect cell. For that, the levels of the half of the atoms that lie furthest from the defect are aligned with the perfect cell's. The O is the hydroxyl's, or at a vacancy the one within 4 Å whose level the vacancy changes most, up or down. It's compared with the O at the same site of the perfect film. A film's spectrum would be the mean over all its O. The initial-state shifts aren't corrected for the charged defect's periodic images or background. In, Ga and Zn count as bonded to O within 2.65, 2.35 and 2.5 Å, and to H within 2.45, 2.2 and 2.25, and H to O within 1.3.", "film's_making": "The film is modelled by 8 cubic, periodic and stoichiometric cells of 168 atoms, with no surface and no hydrogen of their own. A learned potential cooled each from a melt, at 10 K/ps from 1,900 to 700 K, in a swollen box that it then released, which left it less dense, with wider voids. r²SCAN relaxed the cells to zero pressure, though a cube keeps a shear stress of about 1 GPa, and aged them: it put a vacancy (neutral, and +2) or a proton at each O, or a hydride beside each metal atom, relaxed, undid that and relaxed again, and kept any form that was over 0.04 eV lower with no O–O or metal–metal bond. A wider search can still find lower ones. A sputtered or ALD film isn't made so, and its structure may differ.", "known_errors": "At three sites in r²SCAN with a whole hole, a 3×3×3 mesh in place of the four k-points changed the cross-section by 1% on average, and moved the edge and peaks by at most 0.1 eV, though a faint peak can come or go. No larger cell was tried, and no second code has repeated a spectrum.", "lab_check": "Six measured peaks of crystalline β-Ga₂O₃, In₂O₃ and Mg(OH)₂ were compared with our nearest ones. On the scale that we had fixed beforehand, from the highest peaks of ZnO and MgO, r²SCAN's with a whole hole were 1.0 eV off on average, or 30% of the peaks' spacing, which misses our bar of 15%. That matched different peaks of MgO, so after seeing the spectra we set the scale here on ZnO alone. On it the miss is 0.5 eV (15%) with a whole hole in either functional, which is no fresh test. Half a hole does as well on the oxides, but gives no separate first peak in the hydroxide. The heights weren't checked, and we found no measured spectrum of a film like these or of a defect.", "series": "O K edges: oxygen vacancies in amorphous InGaZnO₄ of low density (5.53 g/cm³)", "cell": {"name": "cell 2, site 166", "atoms_with_no_defect": "In24 Ga24 Zn24 O96", "side_Å": 12.94, "film's_density_g/cm³": 5.53}, "charge": "+2", "metals_about_the_vacant_site_in_the_perfect_film": "In3Ga", "atoms_within_4_Å_of_the_defect_or_described_below,_by_their_numbers_in_this_cell,_xyz_in_Å": "the vacant site: 0.00 0.00 0.00; O 104: 0.75 -1.38 0.14; In 2: -1.06 -0.79 1.10; O 119: -2.04 0.31 -0.56; Ga 43: -1.17 -0.10 -2.18; In 0: 0.27 2.22 1.09; O 143: -0.49 0.77 2.32; In 13: 2.53 -0.40 -0.27; O 89: 2.11 1.60 0.09; O 126: 0.23 1.05 -2.68; Zn 65: 0.77 -2.52 -1.45; O 121: -0.89 -1.89 -2.35; O 109: -0.21 3.05 -0.75; O 165: -2.43 -2.18 0.33; O 83: 2.24 -1.23 -2.20; O 91: -0.65 -2.41 2.54; In 18: 1.57 2.83 -1.76; In 20: -3.69 -1.13 -0.91", "about_this_form": ["The film doesn't go back once this defect is undone, so its changes include a lasting rearrangement."], "O": "atom 89", "is": "the most changed O within 4 Å", "neighbours_(and_how_many_O_each_metal_has)": "In at 2.08 Å (4 O), In at 2.18 Å (5 O), In at 2.28 Å (6 O), In at 2.33 Å (5 O)", "from_the_defect_Å": 2.65, "in_the_perfect_film": "In at 2.09 Å (5 O), In at 2.21 Å (6 O), In at 2.22 Å (6 O), In at 2.45 Å (6 O)", "moved_from_there_Å": 0.13, "initial-state_shift_in_r²SCAN_eV": 0.24, "of_which_the_change_from_the_perfect_film_eV": 0.4, "absorption_in_the_perfect_film": {"cross-section_in_Mb_at_every_0.5_eV_from_528_eV": {"r²SCAN, whole hole": "0.00 0.00 0.00 0.00 0.02 0.08 0.22 0.43 0.66 0.89 0.99 0.91 0.79 0.68 0.53 0.43 0.41 0.51 0.66 0.75 0.80 0.79 0.72 0.65 0.60 0.54 0.45 0.35 0.31 0.32 0.35 0.34 0.34 0.34 0.34 0.35 0.36 0.34 0.32 0.34 0.37", "r²SCAN, half a hole": "0.00 0.00 0.00 0.01 0.04 0.11 0.26 0.48 0.75 0.97 0.99 0.98 0.96 0.83 0.62 0.50 0.53 0.66 0.75 0.83 0.91 0.91 0.85 0.84 0.83 0.72 0.55 0.43 0.41 0.42 0.41 0.39 0.40 0.39 0.40 0.41 0.39 0.36 0.37 0.39 0.42", "LAK, whole hole": "0.00 0.00 0.00 0.00 0.03 0.12 0.26 0.45 0.64 0.85 0.94 0.89 0.80 0.67 0.50 0.41 0.41 0.51 0.64 0.69 0.74 0.75 0.69 0.62 0.59 0.53 0.44 0.35 0.31 0.32 0.34 0.34 0.34 0.35 0.34 0.35 0.35 0.32 0.31 0.34 0.38"}, "peaks_in_eV_(and_Mb)": {"r²SCAN, whole hole": "532.9 (0.99), 538.2 (0.81), 545.9 (0.36)", "r²SCAN, half a hole": "532.8 (1.00), 538.2 (0.93)", "LAK, whole hole": "533.0 (0.94), 538.3 (0.76), 545.8 (0.35)"}, "edge_eV": {"r²SCAN, whole hole": 531.09, "r²SCAN, half a hole": 530.98, "LAK, whole hole": 530.96}, "mean_energy_eV": {"r²SCAN, whole hole": 538.15, "r²SCAN, half a hole": 538.23, "LAK, whole hole": 538.14}}, "absorption_with_the_defect": {"cross-section_in_Mb_at_every_0.5_eV_from_528_eV": {"r²SCAN, whole hole": "0.00 0.00 0.00 0.00 0.00 0.03 0.10 0.27 0.62 0.95 1.00 0.82 0.73 0.70 0.72 0.75 0.68 0.68 0.76 0.77 0.77 0.72 0.61 0.53 0.52 0.46 0.40 0.34 0.29 0.28 0.29 0.30 0.30 0.30 0.31 0.33 0.33 0.34 0.36 0.35 0.33", "r²SCAN, half a hole": "0.00 0.00 0.00 0.00 0.01 0.05 0.14 0.34 0.65 0.94 1.01 0.91 0.81 0.78 0.86 0.83 0.76 0.85 0.94 0.96 0.94 0.88 0.78 0.75 0.72 0.62 0.51 0.42 0.36 0.34 0.35 0.35 0.34 0.35 0.38 0.37 0.37 0.40 0.39 0.36 0.36", "LAK, whole hole": "0.00 0.00 0.00 0.00 0.01 0.05 0.13 0.32 0.64 0.92 0.94 0.78 0.75 0.74 0.71 0.71 0.65 0.66 0.71 0.71 0.70 0.67 0.58 0.52 0.51 0.46 0.40 0.33 0.29 0.28 0.29 0.30 0.29 0.29 0.31 0.33 0.33 0.34 0.35 0.33 0.32"}, "peaks_in_eV_(and_Mb)": {"r²SCAN, whole hole": "532.8 (1.02), 535.4 (0.75), 537.2 (0.77), 547.1 (0.36)", "r²SCAN, half a hole": "532.8 (1.02), 535.1 (0.87), 537.4 (0.96), 546.7 (0.40)", "LAK, whole hole": "532.7 (0.97), 537.2 (0.72)"}, "edge_eV": {"r²SCAN, whole hole": 531.45, "r²SCAN, half a hole": 531.32, "LAK, whole hole": 531.36}, "mean_energy_eV": {"r²SCAN, whole hole": 538.05, "r²SCAN, half a hole": 538.15, "LAK, whole hole": 538.01}}, "change_from_the_perfect_film_eV": {"edge": {"r²SCAN, whole hole": 0.37, "r²SCAN, half a hole": 0.34, "LAK, whole hole": 0.4}, "mean energy": {"r²SCAN, whole hole": -0.1, "r²SCAN, half a hole": -0.08, "LAK, whole hole": -0.12}}, "run_times": ["r²SCAN ground state, with core levels and field gradients, in VASP, 2 runs (167 to 168 atoms): 693 to 1,280 s each on 16 vCPUs (AMD EPYC, Intel Xeon).", "r²SCAN single point with a core hole, and its absorption at that density, in VASP, 2 runs (167 to 168 atoms): 2,447 to 3,718 s each on 16 vCPUs (AMD EPYC, Intel Xeon).", "r²SCAN single point with half a core hole, and its absorption at that density, in VASP, 2 runs (167 to 168 atoms): 2,187 to 2,498 s each on 16 vCPUs (AMD EPYC, Intel Xeon).", "LAK single point with a core hole, and its absorption at that density, in VASP, 2 runs (167 to 168 atoms): 1,935 to 2,289 s each on 16 vCPUs (AMD EPYC, Intel Xeon).", "LAK ground state, with core levels and field gradients, in VASP, 2 runs (167 to 168 atoms): 743 to 768 s each on 16 vCPUs (Intel Xeon)."]}